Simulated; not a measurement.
{"formula": "LiTa3O8", "space_group": "C2/c", "property": "band gap", "method": {"name": "HSE06, without phonons or spin–orbit coupling, but for the values that name the coupling", "program": "dft", "known_error": "In our tests on 35 oxides of early transition metals to which it gave over 4 eV, HSE06's gap was always wider than the measured one, mostly an edge of absorption, by 1.0 eV on average."}, "notes": ["HSE06's band edges were sought on its k-mesh, at points where the ground state's bands lie at or near their edges, and where its own levels pointed to a narrower gap. So a place that symmetry doesn't fix is usually taken from those bands, and is only rough.", "The change that spin–orbit coupling makes to the gap is from HSE06 made self-consistent with it.", "Coordinates of k are in the reciprocal axes of the conventional cell."], "caution": "The crystal's structure or ground state is in some doubt; see the notes after the results.", "structure": {"cell": {"a": 9.429, "b": 11.564, "c": 5.044, "beta": 90.94}, "sites": [["Li", "4e", 0, 0.1572, 0.25], ["Ta", "4e", 0, 0.6692, 0.25], ["Ta", "8f", 0.2406, 0.0868, 0.7463], ["O", "8f", 0.1167, 0.197, 0.6048], ["O", "8f", 0.1165, 0.3219, 0.0754], ["O", "8f", 0.1325, 0.4366, 0.5818], ["O", "8f", 0.1461, 0.0491, 0.064]], "relaxed_in": "r²SCAN", "starting_structure": "a calculated one from the Materials Project"}, "values": {"band_gap_eV": 4.98, "gap_type": "indirect", "valence_top_at": "Γ", "conduction_bottom_at": "near k = (0.08, 0, −0.29)", "least_direct_gap_eV": 5.08, "least_direct_gap_at": "near k = (0.01, 0, −0.18)", "band_gap_with_spin_orbit_eV": 4.96, "least_direct_gap_with_spin_orbit_eV": 5.06}, "ground_state": {"method": "r²SCAN", "program": "dft", "energy_above_hull_meV_per_atom": 0, "band_gap_eV": 3.93, "band_gap_with_spin_orbit_eV": 3.9, "magnetic_order": "none"}, "notes_on_the_results": {"notes": ["The remaining notes are on the crystal's structure and ground state.", "Learned potentials relaxed some other structures of this formula and put them higher, and DFT didn't calculate them, so one may still be lower."]}, "run_times": {"this_property": ["HSE06 single point with band energies, 2 runs (24 atoms): 50 s (16 k-points, bands at 2 k-points) and 74 s (24 k-points, bands at 3 k-points) on 16 vCPUs (AMD EPYC).", "HSE06+SOC single point with band energies (24 atoms, 16 k-points, bands at 2 k-points): 4.3 min on 32 vCPUs (AMD EPYC).", "Together these used 2.8 vCPU-hours."]}}